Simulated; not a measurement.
{"formula": "MnSnVF6", "space_group": "P-31c", "property": "surface energy and band edges", "of": {"face": "(1 0 -1 0)", "termination": "Mn (out of MnV), with half a plane of F at 0.11 Å, half a plane of F at 1.50 Å, V (out of MnV) at 1.59 Å and Sn2F4 at 3.18 Å beneath it as cut"}, "method": {"name": "r²SCAN+U (U = 1.7 eV on Mn and 1 eV on V) on a slab, with HSE06 for the band edges that are marked so", "program": "dft", "known_error": "Magnets with a gap are untested, and on ten faces of other crystals ionisation energies were on average 0.8 eV too low in r²SCAN and 0.4 eV off in HSE06, and up to 1.7 and 1.1 too low. No slab in those tests had a U."}, "notes": ["The slab was started in the crystal's magnetic order, and no other was tried at the face.", "The band edges are the crystal's own, and leave out the face's states in the gap.", "The moments are sizes, for each element's outermost atoms, however deep those lie. Each is within a sphere whose radius is about 0.4 of its atom's shortest bond, so a change in that bond at the face changes the value by that alone.", "The cut isn't flat, but goes round some atoms.", "The cut breaks 7.1 Mn–F (2.12 Å) and 7.1 Sn–F (2.41 Å) bonds per nm², for the two new faces together.", "With a U, the d or f electrons at a face may have several states, and no other was sought.", "The slab is bare and stoichiometric. A learned potential (PET-OMat) chose its cut and starting positions, from which r²SCAN+U relaxed it, with its middle held. A reconstruction may have been missed.", "The values leave out spin–orbit coupling.", "The remaining notes are on the crystal's structure and ground state.", "In our tests on five chlorides and bromides, the gap in r²SCAN with a U was up to 1.5 eV too narrow. We have tested no fluoride, whose gap may be several eV too narrow.", "r²SCAN+U can choose the wrong magnetic order, or give one to a crystal that really has none."], "caution": "The crystal's structure or ground state is in some doubt; see the notes after the results.", "values": {"surface_energy_J_per_m2": 0.35, "ionisation_energy_eV": 4.46, "electron_affinity_eV": 2.45, "ionisation_energy_hse06_eV": 4.98, "electron_affinity_hse06_eV": 2.07, "gap_at_face_eV": 1.78, "filled_surface_states_above_valence_top_eV": 0.23, "tensile_surface_stress_averaged_over_directions_N_per_m": 0.5, "outer_atoms_move_out_from_slab_middle_A": {"Mn": -0.46}, "moment_within_spheres_of_topmost_atoms_μB": {"Mn": 3.97, "V": 2.25}, "their_moment_within_spheres_in_the_crystal_μB": {"Mn": 4.27, "V": 2.28}}, "structure": {"cell": {"a": 5.51, "c": 10.173}, "sites": [["Mn", "2c", "1/3", "2/3", 0.25], ["Sn", "2b", 0, 0, 0], ["V", "2d", "2/3", "1/3", 0.25], ["F", "12i", 0.0049, 0.3569, 0.6395]], "relaxed_in": "r²SCAN+U (U = 1.7 eV on Mn and 1 eV on V)", "starting_structure": "a calculated one from the Alexandria database", "slab": {"atoms": 90, "thickness_A": 23.9, "surface_cell": {"a": 5.51, "b": 10.17, "gamma": 90.0}}}, "ground_state": {"method": "r²SCAN+U", "program": "dft", "energy_above_hull_meV_per_atom": 84, "magnetic_order": "ferrimagnetic", "kind_of_order_is_decided_in_this_method": false}, "notes_on_the_results": {"notes": ["Another cut of this face gives 0.47 J/m².", "The remaining notes are on the crystal's structure and ground state.", "The magnetic order is undecided, since the lowest states are too close to rank with confidence.", "The gap depends on the order: in r²SCAN+U and on the same k-points, another state, with opposed spins and no net moment, has a gap that is 0.11 eV wider."]}, "run_times": {"this_property": ["The learned potential PET-OMat, first guess at the structure, which DFT may not use (18 atoms): 8 s on 4 vCPUs (Intel Xeon).", "The learned potential PET-OMat, screening and relaxations of candidate slabs, 4 runs: from 62 s (at most 96 atoms, 1 face) to 7.0 min (at most 96 atoms, 12 faces) on 16 vCPUs (AMD EPYC), summing to 12 min.", "r²SCAN+U relaxation in a fixed cell, 7 runs (6 k-points, spin-polarised, cell with vacuum): from 43 s (54 atoms, 7 steps) to 3.0 min (72 atoms, 15 steps) on 16 vCPUs (AMD EPYC), summing to 13 min.", "r²SCAN+U single point, 11 runs (spin-polarised): from 18 s (54 atoms, 3 k-points, cell with vacuum) to 2.2 min (90 atoms, 8 k-points, cell with vacuum) on 16 vCPUs, summing to 9.9 min.", "r²SCAN+U single point, 2 runs (18 atoms, spin-polarised): 33 s (48 k-points) and 37 s (56 k-points) on 4 vCPUs (Intel Xeon).", "r²SCAN+U single point with band energies, 3 runs (90 atoms, 8 k-points, bands at 22 k-points, spin-polarised, cell with vacuum): 2.2 to 4.9 min each on 16 vCPUs (AMD EPYC), summing to 12 min.", "r²SCAN+U single point with band energies (18 atoms, 32 k-points, bands at 1 k-point, spin-polarised): 23 s on 4 vCPUs (Intel Xeon).", "HSE06 single point with band energies (18 atoms, 32 k-points, bands at 1 k-point, spin-polarised): 60 s on 16 vCPUs (AMD EPYC).", "HSE06 single point, 3 runs (54 atoms, spin-polarised, cell with vacuum): from 2.8 min (3 k-points) to 4.9 min (6 k-points) on 16 vCPUs (AMD EPYC), summing to 11 min.", "Together these used 16 vCPU-hours.", "These runs were for 4 cuts of its faces together."]}}